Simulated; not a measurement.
{"formula": "Y4CoSn", "space_group": "C2/c", "property": "relaxed structure and formation energy", "method": {"name": "r²SCAN", "program": "dft", "known_error": "On magnetic metals in our tests, it missed measured formation enthalpies by 0.08 eV per atom and volumes by 2% on average. Its competing phases and elements may have used any of our builds. Put on one zero, their energies agreed within 0.13 meV per atom in nine of ten, but about one magnetic run in fifty ended in another state."}, "notes": ["A learned potential took the relaxation's first steps, and DFT finished it. No distortion of lower symmetry was looked for, except any that an order of spins or orbitals brings, so the crystal may be unstable against one.", "The values with spin–orbit coupling rest on a further run, with no atom moved and the spins started along c. All the others leave it out.", "The hull is built from a list of measured and predicted phases of these elements, in the same method. Most of those were relaxed by a learned potential and then loosely by DFT, which in a few left the potential's cell as it was.", "In our tests the cohesive energies of 22 transition metals missed by 0.4 eV per atom on average, and a compound carries its elements' errors in proportion.", "The states at the Fermi level are averaged over about 0.1 eV.", "A label such as Y1 counts that element's sites, in the structure's order.", "The formation energy is relative to hcp Y (ferromagnetic in r²SCAN, unlike the real metal; the moments lower that metal by about 40 meV per Y atom), ferromagnetic fcc Co (lower in r²SCAN than its usual form) and grey Sn.", "Our list of phases has no other structure of this formula, so none was compared.", "r²SCAN puts the magnetic metals Cr, Fe and Co too low in energy beside many of their compounds, so one that has been made can seem unstable, most of all where that element is among its competing phases. In our tests, the formation energies of CoSb, Co₂P, Zr₂Co, HfCo₂, FeGe, FeSi and Cr₃Si lay about 0.1 to 0.2 eV per atom above measured ones, but those of Pt's alloys with Cr or Fe (CrPt₃, FePt, FePt₃ and Fe₃Pt) lay about as far below. r²SCAN puts grey tin, the reference for Sn, about 0.1 eV per atom too far below white tin, the metal (against the real difference in Mehl et al., arXiv:2010.07168). So a metal's formation energy can be about 0.1 eV too high for each Sn atom, as our fit to measured intermetallics also finds, with a wide scatter. That changes its energy above the hull only where elemental Sn is a competing phase.", "r²SCAN can give a metal moments that are too large, or that the real one lacks, and can choose the wrong order."], "structure": {"cell": {"a": 8.637, "b": 13.054, "c": 6.159, "beta": 109.4}, "sites": [["Y", "8f", 0.1068, 0.1674, 0.0505], ["Y", "8f", 0.2172, 0.4257, 0.3849], ["Co", "4e", 0, 1.0003, 0.25], ["Sn", "4e", 0, 0.6265, 0.25]], "relaxed_in": "r²SCAN", "before_relaxation": {"source": "a calculated one from the Alexandria database", "space_group": "C2/c", "cell": {"a": 8.803, "b": 13.201, "c": 5.979, "beta": 111.3}, "sites": [["Y", "8f", 0.109, 0.1645, 0.0586], ["Y", "8f", 0.2141, 0.4259, 0.3581], ["Co", "4e", 0, 0.9999, 0.25], ["Sn", "4e", 0, 0.6284, 0.25]]}}, "values": {"formation_energy_eV_per_atom": -0.349, "energy_above_hull_meV_per_atom": 82, "cohesive_energy_eV_per_atom": 4.43, "band_gap_eV": 0.0, "states_at_fermi_level_per_eV_per_atom": 0.62, "unenhanced_sommerfeld_coefficient_mJ_per_K2_per_mol_of_atoms": 1.47, "density_g_per_cm3": 5.41, "volume_Å3_per_atom": 27.29, "magnetic_order": "antiferromagnetic", "kind_of_order_is_decided_in_this_method": true, "net_moment_μB_per_formula_unit": 0.0, "formation_energy_with_spin_orbit_eV_per_atom": -0.35, "band_gap_with_spin_orbit_eV": 0.0, "states_at_fermi_level_with_spin_orbit_per_eV_per_atom": 0.62, "dimensions_of_bonding": 3, "is_polar": false, "nearest_neighbours_Å": {"Y–Co": 2.81, "Y–Sn": 3.17}, "neighbours": {"Y1": "2 Co at 2.81 and 2.82 Å (66° apart), 2 Sn at 3.22 and 3.25 Å and 7 Y at 3.40 to 3.70 Å", "Y2": "2 Co at 2.88 and 2.99 Å, 3 Sn (1 at 3.17, 1 at 3.44 and 1 at 3.80 Å) and 7 Y at 3.40 to 3.70 Å", "Co": "8 Y at 2.81 to 2.99 Å and 2 Co at 3.08 Å", "Sn": "10 Y at 3.17 to 3.80 Å"}, "lowest_mixture_of_other_formulas": [{"formula": "Y12Co5Sn", "space_group": "Immm", "share_of_atoms": 0.6, "formation_energy_eV_per_atom": -0.206, "structure_is_by_analogy": true}, {"formula": "Y5Sn3", "space_group": "P6_3/mcm", "share_of_atoms": 0.356, "formation_energy_eV_per_atom": -0.866, "structure_is_from": "the Materials Project"}, {"formula": "Y", "share_of_atoms": 0.044}], "energy_above_that_mixture_meV_per_atom": 82}, "run_times": {"relaxation_and_ground_state": ["The learned potential PET-OMat, first guess at the structure, which DFT may not use (12 atoms): 9 s on 4 vCPUs (AMD EPYC).", "r²SCAN single point (12 atoms, 30 k-points, spin-polarised): 62 s on 4 vCPUs (Intel Xeon).", "r²SCAN single point, 16 runs: from 8 s (12 atoms, 150 k-points, light settings) to 1.7 min (24 atoms, 96 k-points, spin-polarised, light settings) on 16 vCPUs, summing to 14 min.", "r²SCAN relaxation, 2 runs (spin-polarised): 51 s (12 atoms, 135 k-points, 6 steps) and 58 s (24 atoms, 60 k-points, 5 steps) on 16 vCPUs.", "r²SCAN single point with band energies (24 atoms, 144 k-points, bands at 146 k-points, spin-polarised): 2.7 min on 16 vCPUs (AMD EPYC).", "r²SCAN single point with density of states (24 atoms, 40 k-points, 320-point k-mesh for the density of states, spin-polarised): 61 s on 16 vCPUs (AMD EPYC).", "r²SCAN+SOC single point with density of states (24 atoms, 40 k-points, 320-point k-mesh for the density of states): 4.6 min on 16 vCPUs (AMD EPYC).", "Together these used 6.5 vCPU-hours."]}}